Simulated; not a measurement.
{"formula": "ZrVSn", "space_group": "I4/mmm", "property": "orbital make-up of the electronic states", "method": {"name": "r²SCAN, with Löwdin's projections of the states", "program": "our DFT code", "known_error": "In our tests on 61 crystals, our DFT code and VASP agreed within 0.05 eV on a centre and 1 point on a share nine times in ten, but another choice of orbitals often changes a share by 10 to 60% of itself, and typically moves a centre by 0.1 eV, or by 0.3 for an early metal's d and 0.7 for a metal's p."}, "notes": ["Our DFT code projects the states on free atoms' orbitals, made orthogonal by Löwdin's method, and our own script averages over energy, so counts and shares are approximate.", "A shell's centre is the mean energy of the middle 80% of its filled states, over all its element's atoms, and its marks are the means around their 10% and 90% points. Its count includes its share of the bonds, so a formally empty shell has one too.", "Energies are from the Fermi level, and states are counted down to −17 eV. A shell may have gaps between its marks, so its centre is a mean and needn't be a level. Weight in a distant band can pull a mark far out, and the centre too.", "Densities of states are of both spins, and are converged to about 5%, except beside narrow peaks and in dips. Those at the Fermi level are averaged over about 0.1 eV, so beside a steep edge they take in its tail.", "The rest of the states lies in shells that aren't named, such as most elements' outer s, or in no orbital, as between the atoms. Most metals' empty p shells aren't projected on, so their neighbours' counts and shares take in part of that weight.", "These states are calculated without spin–orbit coupling, which would split Sn 5p.", "The remaining notes are on the crystal's structure and ground state.", "r²SCAN's large moments on V made several metals' volumes over 5% too large in our tests."], "caution": "The crystal's structure or ground state is in some doubt; see the notes after the results.", "structure": {"cell": {"a": 3.996, "c": 15.203}, "sites": [["Zr", "4e", 0, 0, 0.1749], ["V", "4c", 0, 0.5, 0], ["Sn", "4e", 0, 0, 0.3699]], "relaxed_in": "r²SCAN", "starting_structure": "a calculated one from the Alexandria database"}, "values": {"filled_shells": {"Zr 4d": {"electrons_per_atom": 3.1, "centre_eV": -1.74, "lower_mark_eV": -5.0, "upper_mark_eV": -0.4}, "V 3d": {"electrons_per_atom": 3.9, "centre_eV": -1.42, "lower_mark_eV": -3.1, "upper_mark_eV": -0.5}, "Sn 5s": {"electrons_per_atom": 1.3, "centre_eV": -8.08, "lower_mark_eV": -9.0, "upper_mark_eV": -5.8}, "Sn 5p": {"electrons_per_atom": 3.2, "centre_eV": -2.78, "lower_mark_eV": -4.5, "upper_mark_eV": -1.3}}, "states_at_the_fermi_level_per_eV_per_atom": 0.36, "mean_states_per_eV_per_atom_in_ranges_from_the_fermi_level": {"−1.5 to 0 eV": 0.97, "−0.3 to 0 eV": 0.46, "0 to 0.3 eV": 0.4, "0 to 1.5 eV": 0.69}, "shares_at_the_fermi_level_percent": {"Zr 4d": 50, "V 3d": 37, "Sn 5p": 7, "the rest": 5}, "states_at_the_fermi_level_per_eV_per_atom_of_its_element": {"Zr 4d": 0.54, "V 3d": 0.41, "Sn 5s": 0.003, "Sn 5p": 0.079}}, "ground_state": {"method": "r²SCAN", "program": "our DFT code", "energy_above_hull_meV_per_atom": 53, "magnetic_order": "antiferromagnetic"}, "notes_on_the_results": {"notes": ["Within 1.5 eV of the Fermi level the density of states, per eV and atom and averaged over about 0.1 eV, is highest (1.40) at −0.90 eV. It stays above half of that from −2.58 to −0.38 eV, which reaches beyond those 1.5 eV. Within 1.5 eV of the Fermi level it is lowest (0.35) at +0.35 eV.", "The remaining notes are on the crystal's structure and ground state.", "Only some starts reach its moments, and DFT often gives such a metal moments that the real one lacks, so this one's may not be real."]}, "run_times": {"this_property": ["Our DFT code, r²SCAN single point with density of states (6 atoms, 9×9×9 k-mesh, 17×17×17 k-mesh for the density of states, spin-polarised): 64 s on 16 vCPUs (Intel Xeon)."]}}